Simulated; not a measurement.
{"material": "amorphous Si₀.₆Hf₀.₄O₁.₇₁N₀.₁₉ on 4H-SiC", "family": "amorphous insulators on GaN and silicon carbide", "design": {"channel": "4H-SiC", "host": "Si", "guest": "Hf", "share": 0.4, "nitrogen": 0.1}, "what": "one periodic stack of amorphous Si₀.₆Hf₀.₄O₁.₇₁N₀.₁₉ and 4H-SiC(0001), with two interfaces", "formula": "Hf14C120H24N8O70Si141", "method": "Quenched from the melt with the learned potential PET-MAD, and partly relaxed in r²SCAN with the channel's inner planes held. The barriers use this stack's line-up, HSE06 edges for the channel, and dielectric-dependent PBE0 edges for the vibrating glass. The channel is two mirrored halves, whose backs are capped with hydrogen and face each other across a gap.", "check_against_measurements": {"summary": "Barriers for holes were compared with 18 photoemission values from three groups, mostly of simple oxides on GaN. A change of insulator within one group's values was 0.63 eV off, against 1.03 eV for predicting no change, but among the metal oxides alone it was hardly better than predicting no change. Barriers for electrons failed the same check (1.6 eV off, no better than no change), and oxynitrides, the interface's own dipole and the other properties are unchecked.", "properties": {"barrier for holes": {"bar": "missed, with an error in a change of 0.63 eV, where 0.5 was allowed and predicting no change gives 1.03", "least_change_taken_as_resolved": "0.65 eV"}}, "failed": {"barrier for electrons": "an error in a change of 1.63 eV, against a bar of 0.50 and 1.60 for predicting no change"}}, "known_limit": "Against 12 measured cases on GaN and SiC, ten of this method's conduction edges were within about 0.8 eV, as often high as low. MgO's was about 3 eV too low, and that of an oxide of Al and Ti 1.5 eV too high. So a change in the barrier for electrons between insulators was no better than predicting none.", "caveats": ["By our own rule, a cell is partly crystallised if its cations' strongest Bragg peak is over half a perfect crystal's. Glassy ones have 0.15 to 0.4 of it, and some lie between.", "The hybrid's gaps of these glasses can miss those of real films by about 2 eV either way. Silica's is 9.9 eV against a measured 8.9 (Afanas'ev and Stesmans, 2000), and MgO's barriers on GaN are 2.3 eV for holes and 0.1 for electrons, against a measured 1.2 and 2.8 (Supardan and colleagues, 2019)."], "against_photoemission": "This very pair wasn't compared. In the check's SiO₂ on 4H-SiC, the insulator's conduction edge over the channel's valence edge is 0.13 eV above one group's measured value, and the barrier for holes is 0.88 eV above one group's measured value. Nitrogen moves the valence edge, and this design may miss by another amount.", "quench_ps": 13.8, "partly_crystallised": false, "strongest_bragg_peak_of_the_cations": 0.336, "barriers_ev": {"electrons": 2.028, "holes": 2.003}, "r2scan_gap_at_one_k_point_ev": 3.016, "largest_force_left_ev_angstrom": 0.07, "structure_from_learned_potential": {"lattice_angstrom": [[9.228, 5.328, 0.0], [-9.228, 5.328, 0.0], [0.0, 0.0, 45.911]], "sites_fractional": [["Si", 0.0036, 0.506, 0.595], ["Si", 0.172, 0.8398, 0.5964], ["Si", 0.0033, 0.0037, 0.5972], ["Si", 0.1643, 0.338, 0.5962], ["Si", 0.3437, 0.6799, 0.5995], ["Si", 0.3336, 0.169, 0.5972], ["Si", 0.494, 0.496, 0.5971], ["Si", 0.6677, 0.8317, 0.5965], ["Si", 0.5033, 0.0078, 0.5952], ["Si", 0.6687, 0.3387, 0.5976], ["Si", 0.8382, 0.6723, 0.5993], ["Si", 0.8371, 0.1748, 0.5971], ["C", 0.1734, 0.6732, 0.584], ["C", 0.3349, 0.0051, 0.5821], ["C", 0.1682, 0.172, 0.5834], ["C", 0.3331, 0.5069, 0.5843], ["C", 0.5052, 0.8396, 0.5828], ["C", 0.5004, 0.334, 0.5834], ["C", 0.6672, 0.6638, 0.5842], ["C", 0.835, 0.0033, 0.5847], ["C", 0.6705, 0.173, 0.5835], ["C", 0.8353, 0.5056, 0.5839], ["C", 0.0028, 0.8368, 0.5839], ["C", 0.0007, 0.3375, 0.5815], ["Si", 0.1686, 0.6679, 0.5423], ["Si", 0.3332, 0.0009, 0.5416], ["Si", 0.1669, 0.1675, 0.5422], ["Si", 0.3331, 0.5019, 0.5425], ["Si", 0.5005, 0.8338, 0.542], ["Si", 0.5, 0.3333, 0.5422], ["Si", 0.6668, 0.6655, 0.5426], ["Si", 0.8335, 0.0007, 0.5425], ["Si", 0.6675, 0.168, 0.5421], ["Si", 0.8332, 0.5012, 0.5424], ["Si", 0.0003, 0.8336, 0.5424], ["Si", 0.0, 0.3337, 0.5413], ["C", 0.1667, 0.5, 0.5285], ["C", 0.3333, 0.8333, 0.5285], ["C", 0.1667, 1.0, 0.5285], ["C", 0.3333, 0.3333, 0.5285], ["C", 0.5, 0.6667, 0.5285], ["C", 0.5, 0.1667, 0.5285], ["C", 0.6667, 0.5, 0.5285], ["C", 0.8333, 0.8333, 0.5285], ["C", 0.6667, 1.0, 0.5285], ["C", 0.8333, 0.3333, 0.5285], ["C", 0.0, 0.6667, 0.5285], ["C", 0.0, 0.1667, 0.5285], ["Si", 0.1667, 0.5, 0.4872], ["Si", 0.3333, 0.8333, 0.4872], ["Si", 0.1667, 1.0, 0.4872], ["Si", 0.3333, 0.3333, 0.4872], ["Si", 0.5, 0.6667, 0.4872], ["Si", 0.5, 0.1667, 0.4872], ["Si", 0.6667, 0.5, 0.4872], ["Si", 0.8333, 0.8333, 0.4872], ["Si", 0.6667, 1.0, 0.4872], ["Si", 0.8333, 0.3333, 0.4872], ["Si", 0.0, 0.6667, 0.4872], ["Si", 0.0, 0.1667, 0.4872], ["C", 0.1667, 0.6667, 0.4735], ["C", 0.3333, 0.0, 0.4735], ["C", 0.1667, 0.1667, 0.4735], ["C", 0.3333, 0.5, 0.4735], ["C", 0.5, 0.8333, 0.4735], ["C", 0.5, 0.3333, 0.4735], ["C", 0.6667, 0.6667, 0.4735], ["C", 0.8333, 0.0, 0.4735], ["C", 0.6667, 0.1667, 0.4735], ["C", 0.8333, 0.5, 0.4735], ["C", 0.0, 0.8333, 0.4735], ["C", 0.0, 0.3333, 0.4735], ["Si", 0.1667, 0.6667, 0.4324], ["Si", 0.3333, 0.0, 0.4324], ["Si", 0.1667, 0.1667, 0.4324], ["Si", 0.3333, 0.5, 0.4324], ["Si", 0.5, 0.8333, 0.4324], ["Si", 0.5, 0.3333, 0.4324], ["Si", 0.6667, 0.6667, 0.4324], ["Si", 0.8333, 0.0, 0.4324], ["Si", 0.6667, 0.1667, 0.4324], ["Si", 0.8333, 0.5, 0.4324], ["Si", 0.0, 0.8333, 0.4324], ["Si", 0.0, 0.3333, 0.4324], ["C", 1.0, 0.5, 0.4188], ["C", 0.1667, 0.8333, 0.4188], ["C", 0.0, 0.0, 0.4188], ["C", 0.1667, 0.3333, 0.4188], ["C", 0.3333, 0.6667, 0.4188], ["C", 0.3333, 0.1667, 0.4188], ["C", 0.5, 0.5, 0.4188], ["C", 0.6667, 0.8333, 0.4188], ["C", 0.5, 1.0, 0.4188], ["C", 0.6667, 0.3333, 0.4188], ["C", 0.8333, 0.6667, 0.4188], ["C", 0.8333, 0.1667, 0.4188], ["Si", 1.0, 0.5, 0.3775], ["Si", 0.1667, 0.8333, 0.3775], ["Si", 0.0, 0.0, 0.3775], ["Si", 0.1667, 0.3333, 0.3775], ["Si", 0.3333, 0.6667, 0.3775], ["Si", 0.3333, 0.1667, 0.3775], ["Si", 0.5, 0.5, 0.3775], ["Si", 0.6667, 0.8333, 0.3775], ["Si", 0.5, 1.0, 0.3775], ["Si", 0.6667, 0.3333, 0.3775], ["Si", 0.8333, 0.6667, 0.3775], ["Si", 0.8333, 0.1667, 0.3775], ["C", 0.1667, 0.6667, 0.3638], ["C", 0.3333, 0.0, 0.3638], ["C", 0.1667, 0.1667, 0.3638], ["C", 0.3333, 0.5, 0.3638], ["C", 0.5, 0.8333, 0.3638], ["C", 0.5, 0.3333, 0.3638], ["C", 0.6667, 0.6667, 0.3638], ["C", 0.8333, 0.0, 0.3638], ["C", 0.6667, 0.1667, 0.3638], ["C", 0.8333, 0.5, 0.3638], ["C", 0.0, 0.8333, 0.3638], ["C", 0.0, 0.3333, 0.3638], ["H", 0.1667, 0.6667, 0.3405], ["H", 0.3333, 0.0, 0.3405], ["H", 0.1667, 0.1667, 0.3405], ["H", 0.3333, 0.5, 0.3405], ["H", 0.5, 0.8333, 0.3405], ["H", 0.5, 0.3333, 0.3405], ["H", 0.6667, 0.6667, 0.3405], ["H", 0.8333, 0.0, 0.3405], ["H", 0.6667, 0.1667, 0.3405], ["H", 0.8333, 0.5, 0.3405], ["H", 0.0, 0.8333, 0.3405], ["H", 0.0, 0.3333, 0.3405], ["Si", 0.001, 0.505, 0.0011], ["Si", 0.1662, 0.8327, 0.001], ["Si", 0.9988, 0.9989, 0.0019], ["Si", 0.1671, 0.3417, 0.0013], ["Si", 0.3291, 0.6677, 0.0016], ["Si", 0.3239, 0.1655, 0.9975], ["Si", 0.4973, 0.499, 0.0009], ["Si", 0.662, 0.8358, 0.9999], ["Si", 0.5039, 0.0024, 0.9986], ["Si", 0.6633, 0.3329, 0.999], ["Si", 0.8332, 0.6673, 0.0005], ["Si", 0.8443, 0.1764, 0.9984], ["C", 0.1654, 0.6683, 0.0158], ["C", 0.3351, 0.003, 0.0118], ["C", 0.1639, 0.1699, 0.0139], ["C", 0.3346, 0.5038, 0.0144], ["C", 0.4982, 0.8352, 0.0136], ["C", 0.495, 0.3303, 0.0131], ["C", 0.6655, 0.67, 0.0131], ["C", 0.8308, 0.0018, 0.0125], ["C", 0.6708, 0.1688, 0.012], ["C", 0.8306, 0.4993, 0.0133], ["C", 0.9999, 0.8327, 0.0145], ["C", 0.0007, 0.3389, 0.0148], ["Si", 0.1663, 0.6668, 0.0558], ["Si", 0.3342, 0.0011, 0.0541], ["Si", 0.1669, 0.1675, 0.0549], ["Si", 0.3335, 0.5005, 0.0553], ["Si", 0.4998, 0.8339, 0.055], ["Si", 0.4986, 0.3321, 0.0544], ["Si", 0.6665, 0.6676, 0.0547], ["Si", 0.8325, 0.0005, 0.0546], ["Si", 0.6677, 0.1672, 0.0541], ["Si", 0.8327, 0.4996, 0.0547], ["Si", 0.0001, 0.8328, 0.0553], ["Si", 0.9996, 0.3341, 0.0553], ["C", 0.1667, 0.5, 0.0684], ["C", 0.3333, 0.8333, 0.0684], ["C", 0.1667, 1.0, 0.0684], ["C", 0.3333, 0.3333, 0.0684], ["C", 0.5, 0.6667, 0.0684], ["C", 0.5, 0.1667, 0.0684], ["C", 0.6667, 0.5, 0.0684], ["C", 0.8333, 0.8333, 0.0684], ["C", 0.6667, 1.0, 0.0684], ["C", 0.8333, 0.3333, 0.0684], ["C", 0.0, 0.6667, 0.0684], ["C", 0.0, 0.1667, 0.0684], ["Si", 0.1667, 0.5, 0.1097], ["Si", 0.3333, 0.8333, 0.1097], ["Si", 0.1667, 1.0, 0.1097], ["Si", 0.3333, 0.3333, 0.1097], ["Si", 0.5, 0.6667, 0.1097], ["Si", 0.5, 0.1667, 0.1097], ["Si", 0.6667, 0.5, 0.1097], ["Si", 0.8333, 0.8333, 0.1097], ["Si", 0.6667, 1.0, 0.1097], ["Si", 0.8333, 0.3333, 0.1097], ["Si", 0.0, 0.6667, 0.1097], ["Si", 0.0, 0.1667, 0.1097], ["C", 0.1667, 0.6667, 0.1234], ["C", 0.3333, 0.0, 0.1234], ["C", 0.1667, 0.1667, 0.1234], ["C", 0.3333, 0.5, 0.1234], ["C", 0.5, 0.8333, 0.1234], ["C", 0.5, 0.3333, 0.1234], ["C", 0.6667, 0.6667, 0.1234], ["C", 0.8333, 0.0, 0.1234], ["C", 0.6667, 0.1667, 0.1234], ["C", 0.8333, 0.5, 0.1234], ["C", 0.0, 0.8333, 0.1234], ["C", 0.0, 0.3333, 0.1234], ["Si", 0.1667, 0.6667, 0.1645], ["Si", 0.3333, 0.0, 0.1645], ["Si", 0.1667, 0.1667, 0.1645], ["Si", 0.3333, 0.5, 0.1645], ["Si", 0.5, 0.8333, 0.1645], ["Si", 0.5, 0.3333, 0.1645], ["Si", 0.6667, 0.6667, 0.1645], ["Si", 0.8333, 0.0, 0.1645], ["Si", 0.6667, 0.1667, 0.1645], ["Si", 0.8333, 0.5, 0.1645], ["Si", 0.0, 0.8333, 0.1645], ["Si", 0.0, 0.3333, 0.1645], ["C", 1.0, 0.5, 0.1781], ["C", 0.1667, 0.8333, 0.1781], ["C", 0.0, 0.0, 0.1781], ["C", 0.1667, 0.3333, 0.1781], ["C", 0.3333, 0.6667, 0.1781], ["C", 0.3333, 0.1667, 0.1781], ["C", 0.5, 0.5, 0.1781], ["C", 0.6667, 0.8333, 0.1781], ["C", 0.5, 1.0, 0.1781], ["C", 0.6667, 0.3333, 0.1781], ["C", 0.8333, 0.6667, 0.1781], ["C", 0.8333, 0.1667, 0.1781], ["Si", 1.0, 0.5, 0.2194], ["Si", 0.1667, 0.8333, 0.2194], ["Si", 0.0, 0.0, 0.2194], ["Si", 0.1667, 0.3333, 0.2194], ["Si", 0.3333, 0.6667, 0.2194], ["Si", 0.3333, 0.1667, 0.2194], ["Si", 0.5, 0.5, 0.2194], ["Si", 0.6667, 0.8333, 0.2194], ["Si", 0.5, 1.0, 0.2194], ["Si", 0.6667, 0.3333, 0.2194], ["Si", 0.8333, 0.6667, 0.2194], ["Si", 0.8333, 0.1667, 0.2194], ["C", 0.1667, 0.6667, 0.2331], ["C", 0.3333, 0.0, 0.2331], ["C", 0.1667, 0.1667, 0.2331], ["C", 0.3333, 0.5, 0.2331], ["C", 0.5, 0.8333, 0.2331], ["C", 0.5, 0.3333, 0.2331], ["C", 0.6667, 0.6667, 0.2331], ["C", 0.8333, 0.0, 0.2331], ["C", 0.6667, 0.1667, 0.2331], ["C", 0.8333, 0.5, 0.2331], ["C", 0.0, 0.8333, 0.2331], ["C", 0.0, 0.3333, 0.2331], ["H", 0.1667, 0.6667, 0.2564], ["H", 0.3333, 0.0, 0.2564], ["H", 0.1667, 0.1667, 0.2564], ["H", 0.3333, 0.5, 0.2564], ["H", 0.5, 0.8333, 0.2564], ["H", 0.5, 0.3333, 0.2564], ["H", 0.6667, 0.6667, 0.2564], ["H", 0.8333, 0.0, 0.2564], ["H", 0.6667, 0.1667, 0.2564], ["H", 0.8333, 0.5, 0.2564], ["H", 0.0, 0.8333, 0.2564], ["H", 0.0, 0.3333, 0.2564], ["Si", 0.0341, 0.2853, 0.9425], ["O", 0.3203, 0.2442, 0.8198], ["O", 0.6672, 0.3425, 0.6329], ["O", 0.3732, 0.9089, 0.6803], ["Si", 0.5857, 0.9242, 0.9395], ["O", 0.4529, 0.4643, 0.6315], ["O", 0.0777, 0.5225, 0.8469], ["O", 0.6679, 0.5878, 0.7785], ["Si", 0.1658, 0.6698, 0.9521], ["Si", 0.3498, 0.8694, 0.6462], ["Si", 0.1772, 0.1543, 0.8401], ["O", 0.4645, 0.2079, 0.9026], ["O", 0.9808, 0.1079, 0.683], ["Hf", 0.4973, 0.2387, 0.8159], ["Hf", 0.1644, 0.1012, 0.6619], ["O", 0.7118, 0.0344, 0.9179], ["N", 0.7839, 0.0732, 0.7233], ["O", 0.1638, 0.8116, 0.9654], ["Si", 0.6644, 0.3549, 0.668], ["O", 0.422, 0.8557, 0.7353], ["O", 0.083, 0.2748, 0.7297], ["O", 0.5243, 0.996, 0.9627], ["O", 0.1277, 0.2675, 0.8515], ["O", 0.0294, 0.3739, 0.9145], ["Hf", 0.9661, 0.5088, 0.712], ["O", 0.596, 0.4981, 0.9148], ["O", 0.1283, 0.7859, 0.833], ["O", 0.4613, 0.8058, 0.9181], ["O", 0.0864, 0.9559, 0.917], ["O", 0.6279, 0.9119, 0.8663], ["O", 0.0221, 0.5268, 0.9652], ["O", 0.6773, 0.9103, 0.8058], ["Si", 0.0047, 0.8338, 0.836], ["O", 0.1369, 0.334, 0.6323], ["O", 0.1642, 0.3685, 0.9665], ["O", 0.8159, 0.496, 0.6789], ["O", 0.488, 0.0094, 0.6306], ["N", 0.634, 0.9127, 0.6798], ["O", 0.138, 0.6546, 0.7392], ["Si", 0.3594, 0.0994, 0.7538], ["O", 0.6528, 0.2177, 0.6846], ["Si", 0.432, 0.4479, 0.6666], ["Hf", 0.2296, 0.8572, 0.7153], ["Hf", 0.8787, 0.9813, 0.794], ["N", 0.0197, 0.3824, 0.6816], ["O", 0.1823, 0.6813, 0.9172], ["O", 0.4732, 0.1143, 0.8491], ["Si", 0.2027, 0.6845, 0.8369], ["O", 0.3301, 0.9389, 0.8936], ["O", 0.3091, 0.6717, 0.9663], ["O", 0.0903, 0.1846, 0.9278], ["Si", 0.9113, 0.2116, 0.7442], ["O", 0.3307, 0.2354, 0.7549], ["N", 0.2656, 0.3248, 0.6857], ["Hf", 0.4972, 0.3182, 0.9378], ["O", 0.8898, 0.3509, 0.7416], ["O", 0.4885, 0.6162, 0.6754], ["O", 0.4168, 0.0882, 0.7212], ["Si", 0.6886, 0.594, 0.8132], ["O", 0.0127, 0.0025, 0.6327], ["Hf", 0.3464, 0.3989, 0.7337], ["Si", 0.3263, 0.79, 0.8985], ["O", 0.8577, 0.2087, 0.6326], ["O", 0.5787, 0.634, 0.8303], ["N", 0.0434, 0.0016, 0.8234], ["O", 0.8174, 0.1989, 0.8694], ["O", 0.8537, 0.8735, 0.7595], ["O", 0.1192, 0.9385, 0.688], ["Si", 0.5397, 0.7662, 0.6571], ["O", 0.8563, 0.6877, 0.6349], ["O", 0.9644, 0.8138, 0.8702], ["O", 0.5442, 0.5367, 0.7256], ["O", 0.0023, 0.9897, 0.967], ["N", 0.3759, 0.7265, 0.6377], ["O", 0.3214, 0.726, 0.8658], ["Si", 0.376, 0.0912, 0.878], ["O", 0.8255, 0.6631, 0.9652], ["O", 0.4998, 0.4971, 0.9654], ["O", 0.4767, 0.1315, 0.7795], ["O", 0.3201, 0.161, 0.6329], ["Hf", 0.3082, 0.7031, 0.7647], ["O", 0.6481, 0.3247, 0.9637], ["Si", 0.9464, 0.9069, 0.8956], ["O", 0.9289, 0.1697, 0.7771], ["Hf", 0.7389, 0.6832, 0.7404], ["O", 0.3176, 0.5311, 0.758], ["N", 0.2996, 0.1608, 0.9598], ["O", 0.7981, 0.8066, 0.9125], ["Hf", 0.0219, 0.348, 0.871], ["O", 0.0081, 0.4976, 0.6306], ["Hf", 0.5747, 0.0335, 0.7066], ["Si", 0.0872, 0.2819, 0.694], ["O", 0.6422, 0.832, 0.962], ["O", 0.5329, 0.3829, 0.6771], ["Hf", 0.9249, 0.7295, 0.6763], ["O", 0.9115, 0.0301, 0.8827], ["O", 0.0886, 0.6932, 0.6863], ["O", 0.856, 0.7266, 0.8182], ["O", 0.2337, 0.0997, 0.8681], ["Hf", 0.6779, 0.662, 0.94], ["Si", 0.1318, 0.0729, 0.9431], ["Si", 0.7616, 0.0393, 0.8835], ["O", 0.1971, 0.8479, 0.6324], ["Hf", 0.5268, 0.7853, 0.8324], ["O", 0.6594, 0.8047, 0.6315], ["Si", 0.0008, 0.3562, 0.6454], ["Si", 0.8033, 0.9758, 0.6955], ["N", 0.3251, 0.7211, 0.8098], ["O", 0.6579, 0.4357, 0.8233], ["O", 0.8839, 0.645, 0.723], ["O", 0.2146, 0.9394, 0.7547], ["O", 0.885, 0.1996, 0.9632], ["O", 0.8208, 0.8297, 0.698]]}, "structure_after_r2scan": {"lattice_angstrom": [[9.228, 5.328, 0.0], [-9.228, 5.328, 0.0], [0.0, 0.0, 45.911]], "sites_fractional": [["Si", 0.002, 0.5012, 0.5953], ["Si", 0.1709, 0.8352, 0.5963], ["Si", 0.0022, 0.9995, 0.597], ["Si", 0.1636, 0.3341, 0.596], ["Si", 0.3421, 0.6741, 0.599], ["Si", 0.3326, 0.1649, 0.5971], ["Si", 0.4934, 0.4918, 0.597], ["Si", 0.6659, 0.8267, 0.5964], ["Si", 0.5019, 0.0031, 0.5953], ["Si", 0.6672, 0.3337, 0.5974], ["Si", 0.8371, 0.6675, 0.5991], ["Si", 0.8358, 0.1702, 0.5969], ["C", 0.1714, 0.6686, 0.5839], ["C", 0.334, 0.0011, 0.5822], ["C", 0.1673, 0.1683, 0.5834], ["C", 0.3327, 0.5027, 0.5841], ["C", 0.5043, 0.8358, 0.5827], ["C", 0.4997, 0.3304, 0.5834], ["C", 0.6665, 0.6601, 0.584], ["C", 0.8335, 0.9991, 0.5848], ["C", 0.669, 0.1686, 0.5835], ["C", 0.8342, 0.5011, 0.5839], ["C", 0.002, 0.833, 0.5838], ["C", 0.9999, 0.3339, 0.5815], ["Si", 0.1682, 0.6671, 0.5423], ["Si", 0.3331, 0.0004, 0.5417], ["Si", 0.1668, 0.1669, 0.5422], ["Si", 0.333, 0.5012, 0.5424], ["Si", 0.5005, 0.8333, 0.542], ["Si", 0.4999, 0.3326, 0.5422], ["Si", 0.6667, 0.6646, 0.5426], ["Si", 0.8332, 0.9999, 0.5426], ["Si", 0.6672, 0.1671, 0.5421], ["Si", 0.833, 0.5004, 0.5424], ["Si", 0.0003, 0.8329, 0.5424], ["Si", 0.9998, 0.3332, 0.5414], ["C", 0.1667, 0.5, 0.5285], ["C", 0.3333, 0.8333, 0.5285], ["C", 0.1667, 1.0, 0.5285], ["C", 0.3333, 0.3333, 0.5285], ["C", 0.5, 0.6667, 0.5285], ["C", 0.5, 0.1667, 0.5285], ["C", 0.6667, 0.5, 0.5285], ["C", 0.8333, 0.8333, 0.5285], ["C", 0.6667, 1.0, 0.5285], ["C", 0.8333, 0.3333, 0.5285], ["C", 0.0, 0.6667, 0.5285], ["C", 0.0, 0.1667, 0.5285], ["Si", 0.1667, 0.5, 0.4872], ["Si", 0.3333, 0.8333, 0.4872], ["Si", 0.1667, 1.0, 0.4872], ["Si", 0.3333, 0.3333, 0.4872], ["Si", 0.5, 0.6667, 0.4872], ["Si", 0.5, 0.1667, 0.4872], ["Si", 0.6667, 0.5, 0.4872], ["Si", 0.8333, 0.8333, 0.4872], ["Si", 0.6667, 1.0, 0.4872], ["Si", 0.8333, 0.3333, 0.4872], ["Si", 0.0, 0.6667, 0.4872], ["Si", 0.0, 0.1667, 0.4872], ["C", 0.1667, 0.6667, 0.4735], ["C", 0.3333, 0.0, 0.4735], ["C", 0.1667, 0.1667, 0.4735], ["C", 0.3333, 0.5, 0.4735], ["C", 0.5, 0.8333, 0.4735], ["C", 0.5, 0.3333, 0.4735], ["C", 0.6667, 0.6667, 0.4735], ["C", 0.8333, 0.0, 0.4735], ["C", 0.6667, 0.1667, 0.4735], ["C", 0.8333, 0.5, 0.4735], ["C", 0.0, 0.8333, 0.4735], ["C", 0.0, 0.3333, 0.4735], ["Si", 0.1667, 0.6667, 0.4324], ["Si", 0.3333, 0.0, 0.4324], ["Si", 0.1667, 0.1667, 0.4324], ["Si", 0.3333, 0.5, 0.4324], ["Si", 0.5, 0.8333, 0.4324], ["Si", 0.5, 0.3333, 0.4324], ["Si", 0.6667, 0.6667, 0.4324], ["Si", 0.8333, 0.0, 0.4324], ["Si", 0.6667, 0.1667, 0.4324], ["Si", 0.8333, 0.5, 0.4324], ["Si", 0.0, 0.8333, 0.4324], ["Si", 0.0, 0.3333, 0.4324], ["C", 1.0, 0.5, 0.4188], ["C", 0.1667, 0.8333, 0.4188], ["C", 0.0, 0.0, 0.4188], ["C", 0.1667, 0.3333, 0.4188], ["C", 0.3333, 0.6667, 0.4188], ["C", 0.3333, 0.1667, 0.4188], ["C", 0.5, 0.5, 0.4188], ["C", 0.6667, 0.8333, 0.4188], ["C", 0.5, 1.0, 0.4188], ["C", 0.6667, 0.3333, 0.4188], ["C", 0.8333, 0.6667, 0.4188], ["C", 0.8333, 0.1667, 0.4188], ["Si", 1.0, 0.5, 0.3775], ["Si", 0.1667, 0.8333, 0.3775], ["Si", 0.0, 0.0, 0.3775], ["Si", 0.1667, 0.3333, 0.3775], ["Si", 0.3333, 0.6667, 0.3775], ["Si", 0.3333, 0.1667, 0.3775], ["Si", 0.5, 0.5, 0.3775], ["Si", 0.6667, 0.8333, 0.3775], ["Si", 0.5, 1.0, 0.3775], ["Si", 0.6667, 0.3333, 0.3775], ["Si", 0.8333, 0.6667, 0.3775], ["Si", 0.8333, 0.1667, 0.3775], ["C", 0.1667, 0.6667, 0.3638], ["C", 0.3333, 0.0, 0.3638], ["C", 0.1667, 0.1667, 0.3638], ["C", 0.3333, 0.5, 0.3638], ["C", 0.5, 0.8333, 0.3638], ["C", 0.5, 0.3333, 0.3638], ["C", 0.6667, 0.6667, 0.3638], ["C", 0.8333, 0.0, 0.3638], ["C", 0.6667, 0.1667, 0.3638], ["C", 0.8333, 0.5, 0.3638], ["C", 0.0, 0.8333, 0.3638], ["C", 0.0, 0.3333, 0.3638], ["H", 0.1667, 0.6667, 0.3405], ["H", 0.3333, 0.0, 0.3405], ["H", 0.1667, 0.1667, 0.3405], ["H", 0.3333, 0.5, 0.3405], ["H", 0.5, 0.8333, 0.3405], ["H", 0.5, 0.3333, 0.3405], ["H", 0.6667, 0.6667, 0.3405], ["H", 0.8333, 0.0, 0.3405], ["H", 0.6667, 0.1667, 0.3405], ["H", 0.8333, 0.5, 0.3405], ["H", 0.0, 0.8333, 0.3405], ["H", 0.0, 0.3333, 0.3405], ["Si", 0.9998, 0.5025, 0.001], ["Si", 0.1654, 0.8304, 0.0008], ["Si", 0.9984, 0.9969, 0.0016], ["Si", 0.1656, 0.3387, 0.001], ["Si", 0.3286, 0.6655, 0.0016], ["Si", 0.3236, 0.1633, 0.9974], ["Si", 0.4964, 0.4964, 0.0006], ["Si", 0.6616, 0.833, 0.9999], ["Si", 0.5036, 0.9998, 0.9984], ["Si", 0.663, 0.3304, 0.999], ["Si", 0.8321, 0.6648, 0.0002], ["Si", 0.843, 0.1733, 0.9984], ["C", 0.1647, 0.6664, 0.0157], ["C", 0.3346, 0.0007, 0.0116], ["C", 0.1633, 0.168, 0.0138], ["C", 0.3336, 0.5013, 0.0142], ["C", 0.4978, 0.833, 0.0135], ["C", 0.495, 0.3286, 0.0131], ["C", 0.6646, 0.6675, 0.0131], ["C", 0.8305, 0.9994, 0.0124], ["C", 0.67, 0.1665, 0.0119], ["C", 0.8301, 0.4974, 0.0132], ["C", 0.9992, 0.8307, 0.0143], ["C", 0.9997, 0.3366, 0.0146], ["Si", 0.166, 0.6664, 0.0557], ["Si", 0.3341, 0.0006, 0.0539], ["Si", 0.1667, 0.1673, 0.0547], ["Si", 0.3333, 0.5, 0.0551], ["Si", 0.4996, 0.8334, 0.0548], ["Si", 0.4984, 0.3316, 0.0543], ["Si", 0.6663, 0.6671, 0.0546], ["Si", 0.8324, 1.0, 0.0544], ["Si", 0.6676, 0.1667, 0.054], ["Si", 0.8327, 0.4992, 0.0546], ["Si", 0.9999, 0.8323, 0.0551], ["Si", 0.9995, 0.3337, 0.0552], ["C", 0.1667, 0.5, 0.0684], ["C", 0.3333, 0.8333, 0.0684], ["C", 0.1667, 1.0, 0.0684], ["C", 0.3333, 0.3333, 0.0684], ["C", 0.5, 0.6667, 0.0684], ["C", 0.5, 0.1667, 0.0684], ["C", 0.6667, 0.5, 0.0684], ["C", 0.8333, 0.8333, 0.0684], ["C", 0.6667, 1.0, 0.0684], ["C", 0.8333, 0.3333, 0.0684], ["C", 0.0, 0.6667, 0.0684], ["C", 0.0, 0.1667, 0.0684], ["Si", 0.1667, 0.5, 0.1097], ["Si", 0.3333, 0.8333, 0.1097], ["Si", 0.1667, 1.0, 0.1097], ["Si", 0.3333, 0.3333, 0.1097], ["Si", 0.5, 0.6667, 0.1097], ["Si", 0.5, 0.1667, 0.1097], ["Si", 0.6667, 0.5, 0.1097], ["Si", 0.8333, 0.8333, 0.1097], ["Si", 0.6667, 1.0, 0.1097], ["Si", 0.8333, 0.3333, 0.1097], ["Si", 0.0, 0.6667, 0.1097], ["Si", 0.0, 0.1667, 0.1097], ["C", 0.1667, 0.6667, 0.1234], ["C", 0.3333, 0.0, 0.1234], ["C", 0.1667, 0.1667, 0.1234], ["C", 0.3333, 0.5, 0.1234], ["C", 0.5, 0.8333, 0.1234], ["C", 0.5, 0.3333, 0.1234], ["C", 0.6667, 0.6667, 0.1234], ["C", 0.8333, 0.0, 0.1234], ["C", 0.6667, 0.1667, 0.1234], ["C", 0.8333, 0.5, 0.1234], ["C", 0.0, 0.8333, 0.1234], ["C", 0.0, 0.3333, 0.1234], ["Si", 0.1667, 0.6667, 0.1645], ["Si", 0.3333, 0.0, 0.1645], ["Si", 0.1667, 0.1667, 0.1645], ["Si", 0.3333, 0.5, 0.1645], ["Si", 0.5, 0.8333, 0.1645], ["Si", 0.5, 0.3333, 0.1645], ["Si", 0.6667, 0.6667, 0.1645], ["Si", 0.8333, 0.0, 0.1645], ["Si", 0.6667, 0.1667, 0.1645], ["Si", 0.8333, 0.5, 0.1645], ["Si", 0.0, 0.8333, 0.1645], ["Si", 0.0, 0.3333, 0.1645], ["C", 1.0, 0.5, 0.1781], ["C", 0.1667, 0.8333, 0.1781], ["C", 0.0, 0.0, 0.1781], ["C", 0.1667, 0.3333, 0.1781], ["C", 0.3333, 0.6667, 0.1781], ["C", 0.3333, 0.1667, 0.1781], ["C", 0.5, 0.5, 0.1781], ["C", 0.6667, 0.8333, 0.1781], ["C", 0.5, 1.0, 0.1781], ["C", 0.6667, 0.3333, 0.1781], ["C", 0.8333, 0.6667, 0.1781], ["C", 0.8333, 0.1667, 0.1781], ["Si", 1.0, 0.5, 0.2194], ["Si", 0.1667, 0.8333, 0.2194], ["Si", 0.0, 0.0, 0.2194], ["Si", 0.1667, 0.3333, 0.2194], ["Si", 0.3333, 0.6667, 0.2194], ["Si", 0.3333, 0.1667, 0.2194], ["Si", 0.5, 0.5, 0.2194], ["Si", 0.6667, 0.8333, 0.2194], ["Si", 0.5, 1.0, 0.2194], ["Si", 0.6667, 0.3333, 0.2194], ["Si", 0.8333, 0.6667, 0.2194], ["Si", 0.8333, 0.1667, 0.2194], ["C", 0.1667, 0.6667, 0.2331], ["C", 0.3333, 0.0, 0.2331], ["C", 0.1667, 0.1667, 0.2331], ["C", 0.3333, 0.5, 0.2331], ["C", 0.5, 0.8333, 0.2331], ["C", 0.5, 0.3333, 0.2331], ["C", 0.6667, 0.6667, 0.2331], ["C", 0.8333, 0.0, 0.2331], ["C", 0.6667, 0.1667, 0.2331], ["C", 0.8333, 0.5, 0.2331], ["C", 0.0, 0.8333, 0.2331], ["C", 0.0, 0.3333, 0.2331], ["H", 0.1667, 0.6667, 0.2564], ["H", 0.3333, 0.0, 0.2564], ["H", 0.1667, 0.1667, 0.2564], ["H", 0.3333, 0.5, 0.2564], ["H", 0.5, 0.8333, 0.2564], ["H", 0.5, 0.3333, 0.2564], ["H", 0.6667, 0.6667, 0.2564], ["H", 0.8333, 0.0, 0.2564], ["H", 0.6667, 0.1667, 0.2564], ["H", 0.8333, 0.5, 0.2564], ["H", 0.0, 0.8333, 0.2564], ["H", 0.0, 0.3333, 0.2564], ["Si", 0.0309, 0.2771, 0.9423], ["O", 0.327, 0.2333, 0.8195], ["O", 0.6631, 0.3314, 0.6326], ["O", 0.369, 0.8929, 0.6805], ["Si", 0.5854, 0.9181, 0.9395], ["O", 0.4515, 0.4563, 0.6314], ["O", 0.0771, 0.5054, 0.8468], ["O", 0.6722, 0.5696, 0.7784], ["Si", 0.1647, 0.6657, 0.9522], ["Si", 0.3474, 0.8591, 0.6461], ["Si", 0.1821, 0.1436, 0.8397], ["O", 0.4676, 0.1943, 0.9035], ["O", 0.9768, 0.0899, 0.6829], ["Hf", 0.5024, 0.2255, 0.8161], ["Hf", 0.1619, 0.0839, 0.6618], ["O", 0.7111, 0.025, 0.9174], ["N", 0.7795, 0.054, 0.723], ["O", 0.1633, 0.8084, 0.9651], ["Si", 0.6585, 0.3384, 0.6677], ["O", 0.4158, 0.8332, 0.735], ["O", 0.0769, 0.2555, 0.7294], ["O", 0.5258, 0.9926, 0.9624], ["O", 0.1291, 0.2551, 0.8507], ["O", 0.023, 0.3613, 0.9138], ["Hf", 0.9595, 0.489, 0.7126], ["O", 0.5941, 0.4907, 0.9144], ["O", 0.1289, 0.7693, 0.8333], ["O", 0.4616, 0.7979, 0.9182], ["O", 0.0905, 0.9515, 0.917], ["O", 0.6289, 0.8924, 0.8663], ["O", 0.0205, 0.5235, 0.9651], ["O", 0.6758, 0.8892, 0.8057], ["Si", 0.0088, 0.822, 0.8361], ["O", 0.1369, 0.3305, 0.632], ["O", 0.1613, 0.3632, 0.9661], ["O", 0.8108, 0.4776, 0.6787], ["O", 0.4845, 0.9999, 0.6307], ["N", 0.6295, 0.8966, 0.6798], ["O", 0.1314, 0.633, 0.7394], ["Si", 0.3539, 0.0797, 0.7542], ["O", 0.6442, 0.1996, 0.6842], ["Si", 0.4268, 0.434, 0.6663], ["Hf", 0.2247, 0.8366, 0.7155], ["Hf", 0.878, 0.9605, 0.794], ["N", 0.0148, 0.3661, 0.6817], ["O", 0.181, 0.672, 0.9173], ["O", 0.4766, 0.1035, 0.8495], ["Si", 0.2033, 0.6677, 0.8372], ["O", 0.3276, 0.9251, 0.8926], ["O", 0.3083, 0.6685, 0.9662], ["O", 0.0902, 0.1791, 0.9273], ["Si", 0.9063, 0.1912, 0.7443], ["O", 0.322, 0.2135, 0.754], ["N", 0.2605, 0.3095, 0.6854], ["Hf", 0.4985, 0.312, 0.9377], ["O", 0.8824, 0.3294, 0.7419], ["O", 0.4819, 0.602, 0.6753], ["O", 0.4128, 0.0687, 0.7218], ["Si", 0.6931, 0.5782, 0.8133], ["O", 0.0121, 0.9966, 0.6325], ["Hf", 0.3398, 0.379, 0.7335], ["Si", 0.3253, 0.7777, 0.8985], ["O", 0.8566, 0.2014, 0.6324], ["O", 0.5794, 0.614, 0.83], ["N", 0.0499, 0.9893, 0.823], ["O", 0.8145, 0.1812, 0.8679], ["O", 0.8507, 0.8559, 0.7589], ["O", 0.1148, 0.9195, 0.6876], ["Si", 0.5336, 0.7521, 0.6568], ["O", 0.855, 0.6784, 0.6347], ["O", 0.9689, 0.805, 0.8703], ["O", 0.5375, 0.5184, 0.726], ["O", 0.0034, 0.9874, 0.9667], ["N", 0.3723, 0.7164, 0.6373], ["O", 0.3209, 0.7095, 0.8662], ["Si", 0.3786, 0.0811, 0.8783], ["O", 0.8225, 0.6589, 0.965], ["O", 0.4985, 0.4916, 0.9651], ["O", 0.4717, 0.1135, 0.7798], ["O", 0.318, 0.1536, 0.6328], ["Hf", 0.3016, 0.6825, 0.7648], ["O", 0.6483, 0.3202, 0.9637], ["Si", 0.9498, 0.8974, 0.8958], ["O", 0.9235, 0.1472, 0.777], ["Hf", 0.7349, 0.6646, 0.7404], ["O", 0.3093, 0.5105, 0.7576], ["N", 0.3006, 0.1586, 0.9597], ["O", 0.8015, 0.7967, 0.9126], ["Hf", 0.019, 0.33, 0.8706], ["O", 0.0063, 0.4901, 0.6308], ["Hf", 0.5707, 0.0168, 0.7069], ["Si", 0.0809, 0.2638, 0.6938], ["O", 0.6417, 0.8269, 0.9618], ["O", 0.5278, 0.3685, 0.6766], ["Hf", 0.921, 0.7109, 0.6762], ["O", 0.9129, 0.0191, 0.8826], ["O", 0.0829, 0.6727, 0.6867], ["O", 0.8586, 0.7165, 0.818], ["O", 0.2388, 0.0934, 0.8683], ["Hf", 0.6741, 0.6547, 0.9397], ["Si", 0.1334, 0.0691, 0.943], ["Si", 0.7606, 0.024, 0.8831], ["O", 0.1958, 0.8412, 0.6325], ["Hf", 0.527, 0.7648, 0.8326], ["O", 0.6535, 0.7927, 0.6312], ["Si", 0.9995, 0.3481, 0.6453], ["Si", 0.7982, 0.9571, 0.6952], ["N", 0.3249, 0.7016, 0.8101], ["O", 0.6668, 0.4215, 0.8233], ["O", 0.8766, 0.6241, 0.7229], ["O", 0.2093, 0.9191, 0.7547], ["O", 0.8825, 0.1929, 0.963], ["O", 0.8151, 0.8108, 0.6974]]}, "definitions": "The barrier for holes is the channel's valence edge less the insulator's, and that for electrons is the insulator's conduction edge less the channel's. By our own rule, the glass's valence edge passes over one filled level for every 20 anions, which in oxides usually puts it 0.2 to 0.7 eV under the highest, and with nitrogen can put it further. Its conduction edge passes over up to as many empty levels that are spread over fewer than ten atoms.", "run_times": ["r²SCAN and HSE06 on the channel's crystal (8 atoms): 8 s on 16 vCPUs (Intel Xeon).", "melt, quench and vibrations of the glass with PET-MAD, 6 runs (110 atoms): 2,284 to 2,902 s each on 4 vCPUs (AMD EPYC).", "r²SCAN relaxation of the glass in the DFT code, 6 runs (110 atoms): 137 to 365 s each on 16 vCPUs (AMD EPYC, Intel Xeon).", "levels of the glass in the DFT code, once with HSE06 and twice with dielectric-dependent PBE0, 6 runs (110 atoms): 372 to 637 s each on 16 vCPUs (AMD EPYC, Intel Xeon).", "melt and quench of the insulator on the channel with PET-MAD, 10 runs (281 atoms): 1,074 to 1,912 s each on 16 vCPUs (AMD EPYC, Intel Xeon).", "r²SCAN relaxation of the stack in the DFT code, 10 runs (377 atoms): 269 to 599 s each on 16 vCPUs (AMD EPYC, Intel Xeon)."]}